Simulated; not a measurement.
{"formula": "C10H10Cd2N4O10", "space_group": "P2_1/c", "property": "Bader charges", "method": {"name": "r²SCAN+rVV10, with Bader's analysis of the density", "program": "our DFT code", "known_error": "In our tests on over 100 crystals, our DFT code's and VASP's mean charges of an element differed by 0.01 e in the median, and by about 0.3 e at most, in perchlorates, where our DFT code's match a calculation with all the electrons."}, "notes": ["Sites are numbered by element in the order of the structure's list, and are given only where an element's atoms differ by 0.05 e or more.", "A Bader charge is not an oxidation state: in a salt it's usually smaller, and in an alloy it also counts how the atoms share the space.", "Our own script averages the atoms' charges, and gives any maximum of the density on a bond between two like atoms of a non-metal or metalloid to those atoms.", "The remaining notes are on the crystal's structure and ground state.", "The gap in r²SCAN+rVV10 is typically 20 to 30% too narrow, by our tests."], "caution": "The crystal's structure or ground state is in some doubt; see the notes after the results.", "structure": {"cell": {"a": 10.259, "b": 6.246, "c": 13.827, "beta": 127.7}, "sites": [["Cd", "4e", 0.2222, 0.1699, 0.187], ["C", "4e", 0.0135, 0.0501, 0.4551], ["C", "4e", 0.3102, 0.7182, 0.4611], ["C", "4e", 0.4454, 0.2331, 0.4932], ["C", "4e", 0.4143, 0.709, 0.6845], ["C", "4e", 0.4276, 0.7305, 0.5854], ["O", "4e", 0.0496, 0.5221, 0.71], ["O", "4e", 0.052, 0.0425, 0.6454], ["O", "4e", 0.0998, 0.2165, 0.4889], ["O", "4e", 0.2736, 0.6713, 0.6579], ["O", "4e", 0.4558, 0.2286, 0.7076], ["N", "4e", 0.4205, 0.2382, 0.3879], ["N", "4e", 0.3929, 0.7595, 0.9136], ["H", "4e", 0.0137, 0.5168, 0.7613], ["H", "4e", 0.0184, 0.1255, 0.8561], ["H", "4e", 0.1791, 0.694, 0.4054], ["H", "4e", 0.354, 0.2094, 0.5072], ["H", "4e", 0.3426, 0.7524, 0.8229]], "relaxed_in": "r²SCAN+rVV10", "starting_structure": "a measured one from the Crystallography Open Database"}, "values": {"mean_charges_e": {"Cd": 1.41, "C": 1.09, "O": -1.26, "N": -1.33, "H": 0.43}, "charges_of_unlike_sites_e": {"C1": 1.76, "C2": 0.42, "C3": 1.1, "C4": 1.73, "C5": 0.43, "H1": 0.64, "H2": 0.63, "H3": 0.15, "H4": 0.18, "H5": 0.52}, "mean_basin_volumes_Å3": {"Cd": 15.5, "C": 7.3, "O": 16.2, "N": 13.1, "H": 3.3}}, "ground_state": {"method": "r²SCAN+rVV10", "program": "our DFT code", "energy_above_hull_meV_per_atom": 128, "magnetic_order": "none"}, "notes_on_the_results": {"notes": ["The remaining notes are on the crystal's structure and ground state.", "The crystal's relaxation moved far from the starting structure.", "Its volume ends 8% smaller and its cell's b ends 10% shorter than in the measured structure from which it began. The calculation leaves out thermal and zero-point expansion."]}, "run_times": {"this_property": ["Our DFT code, r²SCAN+rVV10 single point with Bader charges (72 atoms, 54 k-points): 45 s on 16 vCPUs (AMD EPYC)."]}}